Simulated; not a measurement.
{"formula": "Zr0.486Ce0.514O2", "space_group": "Fm-3m", "property": "random alloy", "of": {"alloy": "Zr1-xCexO2", "x": 0.514}, "method": {"name": "r²SCAN on a special quasirandom cell of 105 atoms, at 0 K and without the entropy of mixing; the gap is HSE06's without spin–orbit coupling, self-consistent on one k-point, plus what a dense mesh adds in the end members, and with degenerate band edges averaged", "program": "The DFT code, and icet 4.0 for the arrangement", "known_error": "In our three tests on gaps that end in an empty f level, HSE06 without spin–orbit coupling lay 0 to 1.1 eV above the measured optical gap."}, "notes": ["Those differ slightly, which adds to the error of any difference between the runs, and can by itself fail a check.", "The distances are means over each shared site's 8 nearest atoms.", "The formation energy is relative to ω-Zr (lower in r²SCAN than its usual form), fcc Ce and O₂ molecules.", "Our list of phases has no other structure of this formula, so none was compared.", "Coordinates of k are in the reciprocal axes of the conventional cell."], "structure": {"cell": {"a": 5.299}, "sites": [[{"Zr": 0.486, "Ce": 0.514}, "4a", 0, 0, 0], ["O", "8c", 0.25, 0.25, 0.25]], "relaxed_in": "r²SCAN", "starting_structure": "one between the relaxed ZrO2 and CeO2, both begun in the structure of ZrO2, which is a measured one from the Crystallography Open Database"}, "values": {"band_gap_eV": 3.43, "band_gap_with_spin_orbit_eV": 3.32, "gap_type": null, "bowing_at_this_x_eV": null, "end_members_gaps_in_this_structure_eV": {"ZrO2": 4.98, "CeO2": 3.52}, "mixing_energy_meV_per_atom": 28.0, "interaction_parameter_eV_per_shared_site": 0.336, "formation_energy_eV_per_atom": -3.674, "density_g_per_cm3": 6.62, "volume_Å3_per_atom": 12.4, "volume_above_vegards_law_percent": 1.7, "mean_nearest_neighbour_distances_Å": {"Zr–O": 2.26, "Ce–O": 2.34}}, "ground_state": {"method": "r²SCAN", "program": "dft", "energy_above_hull_meV_per_atom": 55}, "notes_on_the_results": {"notes": ["The valence top has only 4% of its weight near k = (0.31, 0.31, 0) and the conduction bottom has only 12% of its weight at L, unlike an end member's, so the gap counts as neither direct nor indirect. It may be narrower in a larger cell.", "The gap with spin–orbit coupling is HSE06's, less the 0.11 eV that the coupling takes from r²SCAN's gap in this cell.", "The bowing has no value, since a band edge is unlike the end members'. Taken as they stand, the gaps would give 6.01 eV.", "That figure is of the gap from near k = (0.31, 0.31, 0) to L, which is 6.18 eV in ZrO2 and 3.76 in CeO2.", "By a learned potential, ZrO2 would distort in this structure and gain 6 meV per atom. Its energy and volume leave that out, while the alloy's cell was free to distort, so the mixing energy may be too low, and the departure from Vegard's law may be the distortion's.", "Among measured and predicted phases the hull is of CeO2 (Fm-3m) and ZrO2 (P2_1/c), and lies 27 meV per atom below the end members in this structure, from which the mixing energy is taken.", "The structure is the supercell's average, in ZrO2's symmetry, and the atoms lie up to 0.63 Å from its sites. A learned potential took the relaxation's first steps, and DFT finished it."]}, "run_times": {"this_property": ["r²SCAN single point, 3 runs (3 atoms): from 3 s (7×7×7 k-mesh, spin-polarised) to 5 s (280 k-points) on 4 vCPUs, summing to 12 s.", "r²SCAN relaxation (3 atoms, 7×7×7 k-mesh, 5 steps): 4 s on 4 vCPUs (Intel Xeon).", "r²SCAN single point with band energies, 3 runs (3 atoms): from 3 s (7×7×7 k-mesh, bands at 5 k-points) to 4 s (35 k-points, bands at 7 k-points) on 4 vCPUs, summing to 11 s.", "The learned potential PET-MAD, first guess at the structure, which DFT may not use (3 atoms): 9 s on 4 vCPUs (Intel Xeon).", "r²SCAN single point, 3 runs (3 atoms): from 4 s (6×6×6 k-mesh, spin-polarised) to 6 s (280 k-points) on 4 vCPUs (AMD EPYC), summing to 14 s.", "r²SCAN relaxation (3 atoms, 6×6×6 k-mesh, 4 steps): 6 s on 4 vCPUs (AMD EPYC).", "r²SCAN relaxation (105 atoms, 2×2×2 k-mesh, 9 steps): 14 min on 16 vCPUs (AMD EPYC).", "r²SCAN single point with band energies, 3 runs (3 atoms): from 2 s (6×6×6 k-mesh, bands at 69 k-points) to 3 s (35 k-points, bands at 7 k-points) on 4 vCPUs (AMD EPYC), summing to 7 s.", "r²SCAN single point with band energies (105 atoms, 1 k-point, bands at 47 k-points): 16 min on 16 vCPUs (AMD EPYC).", "The learned potential PET-MAD, relaxations of the shaken end members, with the choice of their supercell (105 atoms): 72 s on 4 vCPUs (Intel Xeon).", "HSE06 single point with band energies, 2 runs (3 atoms, bands at 7 k-points): 5 s (35 k-points) and 6 s (6×6×6 k-mesh) on 16 vCPUs (AMD EPYC).", "HSE06 single point with band energies, 2 runs (3 atoms, bands at 7 k-points): 17 s (35 k-points) and 23 s (6×6×6 k-mesh) on 16 vCPUs (AMD EPYC).", "icet and the learned potential PET-MAD, search for a special quasirandom structure, and its relaxation to start DFT from (105 atoms): 73 s on 4 vCPUs (Intel Xeon).", "r²SCAN+SOC single point with band energies (3 atoms, 35 k-points, bands at 7 k-points): 5 s on 4 vCPUs (AMD EPYC).", "r²SCAN+SOC single point with band energies (3 atoms, 35 k-points, bands at 7 k-points): 11 s on 4 vCPUs (AMD EPYC).", "r²SCAN+SOC single point with band energies (105 atoms, 1 k-point, bands at 2 k-points): 27 min on 16 vCPUs (AMD EPYC).", "HSE06 single point with unfolded bands (105 atoms, 1 k-point, bands at 7 k-points): 43 min on 16 vCPUs (AMD EPYC).", "Together these used 27 vCPU-hours.", "Its runs, timed or not, include those on its pure end members."]}}